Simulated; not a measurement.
{"formula": "Bi4Pd6O19", "space_group": "I23", "property": "Bader charges", "method": {"name": "r²SCAN, with Bader's analysis of the density", "program": "our DFT code", "known_error": "In our tests on over 100 crystals, our DFT code's and VASP's mean charges of an element differed by 0.01 e in the median, and by about 0.3 e at most, in perchlorates, where our DFT code's match a calculation with all the electrons."}, "notes": ["Sites are numbered by element in the order of the structure's list, and are given only where an element's atoms differ by 0.05 e or more.", "A Bader charge is not an oxidation state: in a salt it's usually smaller, and in an alloy it also counts how the atoms share the space.", "Our own script averages the atoms' charges, and gives any maximum of the density on a bond between two like atoms of a non-metal or metalloid to those atoms.", "Electrons between the atoms, as in an electride, count as an atom's unless the density has a maximum there.", "The values leave out spin–orbit coupling."], "structure": {"cell": {"a": 8.88}, "sites": [["Bi", "8c", 0.1588, 0.1588, 0.1588], ["Pd", "12e", 0.159, 0.5, 0], ["O", "2a", 0, 0, 0], ["O", "12d", 0.336, 0, 0], ["O", "24f", 0.0321, 0.2837, 0.6774]], "relaxed_in": "r²SCAN", "starting_structure": "a calculated one from the Alexandria database"}, "values": {"mean_charges_e": {"Bi": 2.07, "Pd": 1.53, "O": -0.92}, "charges_of_unlike_sites_e": {"O1": -1.17, "O2": -0.95, "O3": -0.89}, "mean_basin_volumes_Å3": {"Bi": 17.1, "Pd": 10.3, "O": 11.6}}, "ground_state": {"method": "r²SCAN", "program": "our DFT code", "energy_above_hull_meV_per_atom": 78, "magnetic_order": "none"}, "notes_on_the_results": {"notes": ["The remaining notes are on the crystal's structure and ground state.", "The ground state's Fermi level lies about 0.2 eV below a gap of about 1.3 eV, with 2 holes between them for every 29 atoms."]}, "run_times": {"this_property": ["Our DFT code, r²SCAN single point with Bader charges (29 atoms, 256 k-points): 31 s on 16 vCPUs (Intel Xeon)."]}}